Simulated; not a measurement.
{"formula": "YbMnIrGe2", "space_group": "I-4m2", "property": "electric field gradients and quadrupole couplings", "method": {"name": "r²SCAN", "program": "dft", "known_error": "These runs use the DFT code's usual PAW data, as the ground state did."}, "notes": ["The gradients are for atoms at rest. Vzz is the tensor's principal value of largest size. A coupling is the size of eQVzz/h, for the isotope's tabulated quadrupole moment Q (Stone, IAEA, INDC(NDS)-0833, 2021).", "Spin–orbit coupling is left out, which can move the gradients at and beside Yb and Ir. In our tests it moved some heavy elements' by next to nothing, and Bi's in Bi₂Se₃ by over half.", "The remaining notes are on the crystal's structure and ground state.", "r²SCAN binds trivalent Yb too weakly, by about 0.6 eV for each Yb atom beyond its usual error, and divalent YbCl₂ by 0.4, in our tests against measurement. It also puts Yb's filled 4f levels too high, which narrows the gap of a compound of divalent Yb or closes it.", "r²SCAN can give a metal moments that are too large, or that the real one lacks, and can choose the wrong order."], "caution": "Some of these results are doubtful; see the notes after them.", "structure": {"cell": {"a": 4.019, "c": 10.83}, "sites": [["Yb", "2a", 0, 0, 0], ["Mn", "2c", 0, 0.5, 0.25], ["Ir", "2d", 0, 0.5, 0.75], ["Ge", "4e", 0, 0, 0.3844]], "relaxed_in": "r²SCAN", "starting_structure": "a calculated one from the Open Quantum Materials Database"}, "values": {"sites": {"Yb": {"Vzz_1e21_V_per_m2": null}, "Mn": {"Vzz_1e21_V_per_m2": -1.2, "asymmetry": 1.0, "isotope": "55Mn", "quadrupole_coupling_size_MHz": 9.55, "highest_NQR_line_MHz": 2.53}, "Ir": {"Vzz_1e21_V_per_m2": 4.33, "asymmetry": 0.03, "isotope": "191Ir", "quadrupole_coupling_size_MHz": 85.4, "highest_NQR_line_MHz": 42.7}, "Ge": {"Vzz_1e21_V_per_m2": 5.33, "asymmetry": 0.82, "isotope": "73Ge", "quadrupole_coupling_size_MHz": 25.3, "highest_NQR_line_MHz": 3.98}}}, "ground_state": {"method": "r²SCAN", "program": "dft", "energy_above_hull_meV_per_atom": 0, "magnetic_order": "ferrimagnetic"}, "notes_on_the_results": {"notes": ["In 10²¹ V/m², Vzz comes out as −6.48 (asymmetry 0.54) at Yb. That isn't given as a value, since the f shell may be partly filled, and this calculation can't be relied on for which of its orbitals are filled.", "Among the atoms of Ir, Vzz lies along 2 different directions.", "By Löwdin's projections in the DFT code, Ir's d orbitals hold 8.11 electrons, and dxy + dx²−y² − (dxz + dyz)/2 − dz² is +0.04, with z along the axis of Vzz. These counts move charge from anions to cations, so they compare only between sites with like neighbours, and to about 0.03 electron. A positive imbalance makes Vzz more positive, but uneven p orbitals, which aren't counted, often outweigh it.", "The gradient at Ir is less sure than the known error says.", "At Mn and Ge, a coarser mesh of k-points may change the gradient by up to a quarter, or by 0.04 × 10²¹ V/m² where it is small.", "The gradients are those of the magnetic state, whose order, uneven filling of the orbitals or slight distortion can give a site a gradient or an asymmetry that the structure's symmetry forbids. Where it makes a site's atoms differ, the largest is given. Vzz runs from +4.04 to +4.33 at Ir, from −6.48 to −4.55 at Yb, from −1.20 to −1.15 at Mn and from +5.17 to +5.33 at Ge. An NQR line leaves out the hyperfine field of that order, which would split it.", "Where the asymmetry is near 1, Vzz's sign and axis say little.", "The remaining notes are on the crystal's structure and ground state.", "In its magnetic order, a distortion shifts atoms by up to 0.01 Å, which is averaged out in the structure that is given."]}, "run_times": {"this_property": ["r²SCAN single point with electric field gradients (10 atoms, 2,160 k-points, spin-polarised): 17 min on 16 vCPUs (Intel Xeon).", "r²SCAN single point with electric field gradients on a coarser k-mesh as a check (10 atoms, 1,152 k-points, spin-polarised): 7.7 min on 16 vCPUs (Intel Xeon).", "r²SCAN single point (10 atoms, 540 k-points, spin-polarised): 2.6 min on 16 vCPUs (AMD EPYC).", "Together these used 7.3 vCPU-hours."]}}